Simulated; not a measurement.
{"formula": "AgIO3", "space_group": "Pbca", "property": "relaxed structure and ground state", "method": {"name": "vdW-DF2", "program": "VASP 6.6.1", "in_general": "The crystal is relaxed with density functional theory in VASP, a plane-wave PAW code, using vdW-DF2, a nonlocal van der Waals functional, with spin. DFT starts from a learned potential's guess (PET-MAD or PET-OMat) where that lies near the starting structure, and from the starting structure too where the guess goes far. A few collinear magnetic orders are tried wherever a moment survives, and the relaxation keeps the starting symmetry unless such an order lowers it. All this is at 0 K, for perfectly ordered crystals, without zero-point energy, spin–orbit coupling or a Hubbard U. VASP gives the energies, forces and stresses, and our own optimiser moves the atoms and the cell, with the stress corrected for the finite cutoff."}, "structure": {"cell": {"a": 5.812, "b": 7.77, "c": 15.464}, "sites": [["Ag", "8c", 0.2268, 0.1363, 0.2081], ["I", "8c", 0.2068, 0.6079, 0.9179], ["O", "8c", 0.0158, 0.6978, 0.4174], ["O", "8c", 0.0179, 0.5641, 0.0903], ["O", "8c", 0.192, 0.1114, 0.8028]], "relaxed_in": "vdW-DF2", "starting_structure": "a calculated one from the Materials Project", "before_relaxation": {"space_group": "Pca2_1", "cell": {"a": 15.531, "b": 7.364, "c": 5.798}, "sites": [["Ag", "4a", 0.2039, 0.096, 0], ["Ag", "4a", 0.2084, 0.6339, 0.0308], ["I", "4a", 0.0837, 0.8596, 0.5249], ["I", "4a", 0.0894, 0.3648, 0.4359], ["O", "4a", 0.0824, 0.1827, 0.216], ["O", "4a", 0.0825, 0.5629, 0.2411], ["O", "4a", 0.0895, 0.0592, 0.7165], ["O", "4a", 0.0985, 0.6749, 0.7354], ["O", "4a", 0.1958, 0.867, 0.4099], ["O", "4a", 0.2065, 0.3626, 0.4809]]}}, "values": {"volume_Å3_per_atom": 17.46, "density_g_per_cm3": 5.38, "formation_energy_eV_per_atom": -0.417, "band_gap_eV": 2.23, "least_direct_gap_eV": 2.23, "magnetic_order": "none"}, "notes_on_the_results": {"notes": ["Relaxed AgIO₃: space group Pbca, 40 atoms in the primitive cell, 17.46 Å³ per atom, 5.38 g/cm³", "The crystal began in space group Pca2_1 with 40 atoms in the primitive cell, and ended within 0.03 Å of this higher symmetry.", "Neighbours: Ag has 4 O (1 at 2.42, 1 at 2.45 and 2 at 2.46 Å) and 2 Ag at 3.18 Å [AgO₄, with angles of 79 to 137°]. I has 3 O at 1.87 Å [IO₃ trigonal pyramid]. O1 has 1 I at 1.87 Å and 1 Ag at 2.45 Å (I–O–Ag 120°). O2 has 1 I at 1.87 Å and 1 Ag at 2.42 Å (I–O–Ag 130°). O3 has 1 I at 1.87 Å and 2 Ag at 2.46 Å.", "The strongest bonds, judged by their lengths, form layers, and the shortest contact between those is I–O at 2.90 Å.", "DFT ends in this structure both from the starting structure and from a learned potential's guess.", "Formation energy: −0.417 eV per atom, from fcc Ag (space group Fm-3m), solid I₂ (space group Cmce) and O₂ molecules.", "Magnetism: no moments survive from a start with parallel spins.", "Band gap (vdW-DF2): 2.23 eV, direct, at Γ. The valence bands are as high at a point near k = (0, 0.17, 0), to within 0.01 eV. Here k is in the reciprocal axes of the conventional cell."]}, "run_times": {"this_calculation": ["The learned potential PET-MAD, first guess at the structure, which DFT may not use (40 atoms): 17 s on 4 vCPUs (AMD EPYC).", "VASP, vdW-DF2 single point, 2 runs (40 atoms, 8 k-points, spin-polarised, light settings): 3.6 to 3.7 min each on 32 vCPUs (Intel Xeon).", "The learned potential PET-OMat, finite-difference Hessian to precondition DFT's relaxation, 4 runs (40 atoms): 13 to 17 s each on 4 vCPUs (AMD EPYC), summing to 58 s.", "VASP, vdW-DF2 relaxation, 4 runs (40 atoms): from 13 min (8 k-points, 4 steps) to 29 min (8 k-points, 10 steps) on 32 vCPUs (AMD EPYC), summing to 72 min.", "VASP, vdW-DF2 single point with band energies (40 atoms, 18 k-points, bands at 47 k-points): 16 min on 32 vCPUs (AMD EPYC).", "Together these used 51 vCPU-hours."]}}